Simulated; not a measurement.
{"defect": "a vacancy of O", "passivant": "2 La in place of 2 Hf beside it", "place": "0.3 Å into the orthorhombic HfO₂ from interface 1, orthorhombic HfO₂(100) under amorphous SiO₂", "stack": "orthorhombic HfO₂(100) on amorphous SiO₂", "series": ["the passivants of one O vacancy (at O233, a vacancy of O) in a stack of orthorhombic HfO₂(100) on amorphous SiO₂, by the passivant", "2 La in place of 2 Hf beside it, at the vacancy that O233 leaves in a stack of orthorhombic HfO₂(100) on amorphous SiO₂, and in stacks of the same bonding, by the share of Zr among Hf and Zr"], "model": "The clean cell has 261 atoms and is 11.3 × 11.3 Å in the plane. It repeats 13 Å of orthorhombic HfO₂ and 13 Å of amorphous SiO₂, with no vacuum. The periodic stack has 13 Å of orthorhombic HfO₂(100), at its own lattice, and 13 Å of amorphous SiO₂, with two abrupt interfaces and no hydrogen. The crystal's longest axis is normal to the interfaces, so it is polarised along them, and not across them. The glass was melted and quenched between the crystal's faces, with springs to keep the crystal whole, on the learned potential NEP89, and then annealed on the learned potential PET-MAD, while a restraint kept the layers from polarising along the normal. This one was chosen from 8 that r²SCAN relaxed, by their energies, gaps, built-in fields and odd coordinations. r²SCAN aged it by keeping whichever of 210 local disturbances lowered it, and relaxed its atoms and its period. It is one model of many possible local structures.", "method": "Plane-wave PAW DFT in our DFT code, with waves that fade out about a cutoff of 510 eV and end at 561, the one k-point (¼, ¼, ¼) and 0.01 eV of Gaussian smearing. The meta-GGA r²SCAN and the screened hybrid HSE06 each relaxed all the atoms, at a fixed lattice. The learned potential PET-MAD, which knows no charge, relaxed 42 starts of the bare defect and 56 with the passivant, and proposed their forms. Rough neutral single points, and then the relaxed states' orbitals, suggested which charges could be stable with the Fermi level between about -0.6 and 6.9 eV on HSE06's scale below. No charge past ±4 was tried, nor past ±2 in a cell that differs from the clean one only by an O atom or an added H. r²SCAN relaxed the likeliest forms, and any that were built by rule, with the charge +2, +1, 0, −1 or −2 when bare and +4, +3, +2, +1, 0, −1, −2, −3 or −4 with the passivant. In each charge that the bare defect or the passivated one held, it also relaxed any new form among the lowest two that another learned potential found from those forms and 32 or more distortions. For the bare and the passivated defect that search had two rounds, whose starts and forms are counted together, repeats included. The second had more and other distortions, and handed up to twice as many forms to r²SCAN. HSE06 relaxed the lowest of them, and further starts. Each charge's lowest state was then solved again with a free spin and a search for lower electronic states. A charge counts only if it stays at the defect, and its periodic images are removed by this study's own solution of Komsa and Pasquarello's model for layered dielectrics. The single points are only of the charges that HSE06 holds. So small a cell can't show a shallow level. A layer's band edges are calculated apart, in the same functional on a k-mesh, and lined up by the potential at its inner atoms. They are the bulk material's, and lack a thin layer's confinement, though a monolayer's are those of the lone sheet. A crystal's have r²SCAN's shift from spin–orbit coupling, which nothing else has, and a glass's lie in the tails of its bands. No energy has vibrations or temperature.", "known_errors": "Against 10 measured activation energies of H₂'s reaction with dangling bonds and of the H's loss, with zero-point terms, HSE06 was 0.35 eV off on average (16% of their size). That missed our marks, but beat predicting no change between like cases. The others' mean misses were: HISS 0.36 eV (17%), r²SCAN 0.39 eV (18%). At the Si and Ge of a channel, its barriers counted from H₂ in the gas were on average 0.33 eV too low (21%), and its energies to free an H atom 0.48 eV too high (18%). Some of the measured barriers count from H₂ dissolved in the oxide, which could move that first error by 0.1 eV (6%) either way. Those are all in Si, SiGe, SiC or SiO₂, and no other material's, passivant's or step's energy was checked. r²SCAN's anharmonic X–H stretches were on average 2.6% from 12 measured ones, some of them on free surfaces. That failed our check, as it did no better between like cases than predicting no change. Against 10 measured levels of dangling bonds at Si and SiC under SiO₂, HSE06 was 0.58 eV off on average (28% of the gap). That failed our check, as it did no better between like cases than predicting no change. On Si its +1/0 levels were on average 0.31 eV too low (28%), and its 0/−1 levels 0.13 eV too high (12%). On SiC those of a C adatom over a second-layer C, which may not be the measured centre, were 2.01 eV too high (62%). Against 46 measured levels of main-group defects in bulk crystals, placed in the middle of such stacks' channels, HSE06 gave a value for 43, and was 0.13 eV off on average (7% of the gap). That missed our marks, but beat predicting no change between like cases. Against 24 measured levels of transition metals placed likewise, HSE06 was 0.18 eV off on average (13% of the gap). That passed our check. Against 9 measured levels in insulators, which are less surely assigned, HSE06 gave a value for 7, and was 0.54 eV off on average (8% of the insulator's calculated gap), mostly too low. That missed our marks, but beat predicting no change between like cases. Against 36 measured valence offsets at insulators, HSE06 was 0.73 eV off on average (36% of their size), mostly too low. That missed our marks, but beat predicting no change between like cases. HSE06's isotropic hyperfine couplings were a median of 22% from 9 measured ones. That missed our marks, but beat predicting no change between like cases. This stack's HSE06 barrier for holes from orthorhombic HfO₂ into amorphous SiO₂, as a mean over its interfaces, is 0.52 eV (52%) under the median of 2 laboratories' measurements. A 4×4 k-mesh moved r²SCAN's formation energies of seven defects by up to 0.03 eV (about 1%) in a stack on Si that is 12 Å wide, and a Si vacancy's by 0.18 eV (about 5%) in one of 11 Å. The search for forms had one round unless the method says two, and it can miss a lower one, above all in a glass. After one round, a harder search put some charge over 0.1 eV lower in r²SCAN in 18 of 70 random defects, by 0.55 eV on average (19% of those formation energies) and up to 1.3. After two, a third round did so in 8 of 50 others, by 0.47 eV on average (23% of those formation energies) and up to 1.0. A state with fewer than two unpaired electrons had our DFT code's light search for lower electronic states, and its standard one lowered none of 180 such states. In 139 defects, VASP's r²SCAN levels on the same structures differed by 0.02 eV on average (0.8% of the first layer's HSE06 gap). In 73 cases drawn at random, a wider search from another seed found a passivated form over 0.1 eV lower in r²SCAN for 21, by up to 3.44 eV (74% of its binding energy). In 69 cases, VASP's r²SCAN binding energy on the same structures differed by 0.03 eV on average (0.5%).", "notes": ["Bare: In HSE06 these atoms have left their sites in the clean stack, by up to 1.6 Å: in charge +1, Si169. The energies and levels of such a charge include that rearrangement.", "With the passivant: In HSE06's charge +2 the stack's own anions have bonded to each other (O98–O243), which takes two holes. A level that makes such a bond may be the stack's own, and the search reaches it beside only some defects."], "conventions": "Edges, levels and orbitals count from each functional's own valence edge of orthorhombic HfO₂, where that layer comes nearest to the bare defect. A built-in field makes that edge vary with depth, which moves any energy that changes the charge. A binding energy is what it takes to remove the passivant, and a reaction energy is negative where passivation gives energy off. A solid element has its r²SCAN structure, a dense k-mesh, and no spin unless it's Cr, Mn, Fe, Co or Ni. A hybrid's energy for a metal is a doubtful zero, as the program often warned there of an unstable state, and its search lowered Co and Ni by 0.1 to 0.3 eV an atom. An energy at an edge or at mid-gap has the Fermi level there in orthorhombic HfO₂, and each defect in its lowest held charge. Atoms keep their numbers in the clean stack, added ones follow those, and z runs across the layers. Each near atom is at its periodic image nearest the defect, so a bond may cross the cell's edge. An IAO charge is an atom's charge in our DFT code's intrinsic atomic orbitals.", "band_edges_eV": {"HSE06": {"orthorhombic HfO₂": {"valence": 0.0, "conduction": 6.03}, "amorphous SiO₂": {"valence": -0.56, "conduction": 6.91}}, "HISS": {"orthorhombic HfO₂": {"valence": 0.0, "conduction": 6.91}, "amorphous SiO₂": {"valence": -0.6, "conduction": 7.94}}, "TASK": {"orthorhombic HfO₂": {"valence": 0.0, "conduction": 5.81}, "amorphous SiO₂": {"valence": -0.56, "conduction": 7.94}}, "r²SCAN": {"orthorhombic HfO₂": {"valence": 0.0, "conduction": 4.89}, "amorphous SiO₂": {"valence": -0.49, "conduction": 5.87}}, "G₀W₀ from HSE06, in the bulk crystal, on HSE06's scale, with no like correction to the defect's levels": {"known_error": "G₀W₀'s edges aren't shown to be better than the hybrids'. It has no vertex terms or vibrations, its gap of Si is 1.41 eV, or 26% over the 1.12 measured at room temperature, and a start from r²SCAN made seven crystals' gaps 6 to 15% narrower.", "orthorhombic HfO₂": {"valence": -0.82, "conduction": 6.08}}}, "reaction_energy_at_mid-gap_eV": {"exchanging atoms with double hcp La and hcp Hf": {"HSE06": 1.04, "HISS": 1.59}}, "effect on the gap of orthorhombic HfO₂": {"bare, it has a deep level in the gap; with the passivant, it has a deep level in the gap": ["HSE06", "HISS", "TASK", "r²SCAN"]}, "lowest_held_charges_as_the_Fermi_level_rises_through_that_gap": {"bare": {"HSE06": ["+2", "0", "−1", "−2"], "HISS": ["+2", "0", "−1", "−2"], "TASK": ["+2", "0", "−2"], "r²SCAN": ["+2", "0", "−1", "−2"]}, "passivated": {"HSE06": ["+2", "0", "−2"], "HISS": ["+2", "0", "−2"], "TASK": ["+2", "0", "−1", "−2"]}}, "charge_transition_levels_eV": {"bare": {"+2/+1, which are never the lowest together in HSE06": {"HSE06": 4.68, "HISS": 5.34, "TASK": 4.38, "r²SCAN": 3.72}, "+2/0": {"HSE06": 3.77, "HISS": 4.46, "TASK": 3.38, "r²SCAN": 2.94}, "+1/0, which are never the lowest together in HSE06": {"HSE06": 2.86, "HISS": 3.57, "TASK": 2.38, "r²SCAN": 2.17}, "0/−1": {"HSE06": 5.04, "HISS": 5.74, "TASK": 4.66, "r²SCAN": 4.18}, "−1/−2": {"HSE06": 5.13, "HISS": 5.87, "TASK": 4.61, "r²SCAN": 4.34}}, "passivated": {"+2/+1, which are never the lowest together in HSE06": {"HSE06": 1.58, "HISS": 2.05, "TASK": 0.49}, "+2/0": {"HSE06": 1.36, "HISS": 1.91, "TASK": 0.46}, "+1/0, which are never the lowest together in HSE06": {"HSE06": 1.14, "HISS": 1.76, "TASK": 0.42, "r²SCAN": 0.44}, "0/−1, which are never the lowest together in HSE06": {"HSE06": 4.91, "HISS": 5.66, "TASK": 4.53, "r²SCAN": 3.97}, "0/−2": {"HSE06": 4.81, "HISS": 5.6, "TASK": 4.57, "r²SCAN": 3.98}, "−1/−2, which are never the lowest together in HSE06": {"HSE06": 4.71, "HISS": 5.54, "TASK": 4.61, "r²SCAN": 3.99}}}, "agreement_of_the_functionals": {"all_give_the_reaction_with_the_elements_one_sign": true}, "bare_at_mid-gap_in_HSE06": [{"charge": "+2", "net_spin_moment_mu_B": 0, "atoms": [{"atom": "Si169", "bonds_angstrom": {"O254": 1.568, "O214": 1.615, "O135": 1.621, "O242": 1.695}, "bond_angles_degrees": [99.1, 102.6, 103.3, 109.1, 110.6, 128.2], "iao_charge": 1.76, "iao_charge_in_the_clean_stack": 1.78}, {"atom": "Hf46", "bonds_angstrom": {"O243": 1.918, "O121": 2.0, "O225": 2.026, "O117": 2.029, "O98": 2.252, "O103": 2.535}, "iao_charge": 1.54, "iao_charge_in_the_clean_stack": 1.56}, {"atom": "Hf44", "bonds_angstrom": {"O97": 1.979, "O250": 1.992, "O126": 2.047, "O103": 2.096, "O119": 2.212, "O242": 2.496}, "iao_charge": 1.6, "iao_charge_in_the_clean_stack": 1.58}, {"atom": "Hf45", "bonds_angstrom": {"O137": 1.911, "O127": 2.049, "O100": 2.062, "O134": 2.096, "O117": 2.1, "O101": 2.214}, "iao_charge": 1.51, "iao_charge_in_the_clean_stack": 1.51}, {"atom": "O225", "bonds_angstrom": {"Si177": 1.637, "Hf46": 2.026}, "bond_angles_degrees": [120.9], "iao_charge": -0.87, "iao_charge_in_the_clean_stack": -0.85}, {"atom": "Hf50", "bonds_angstrom": {"O127": 1.945, "O119": 1.994, "O196": 2.023, "O105": 2.094, "O214": 2.165, "O242": 2.645, "O92": 2.703}, "iao_charge": 1.58, "iao_charge_in_the_clean_stack": 1.58}, {"atom": "O135", "bonds_angstrom": {"Si169": 1.621, "Si159": 1.664}, "bond_angles_degrees": [124.4], "iao_charge": -0.9, "iao_charge_in_the_clean_stack": -0.88}], "distances_across_the_defect_angstrom": {"Si169–Hf44": 3.73, "Hf46–Hf44": 4.01, "Si169–Hf46": 4.52}, "new_bonds_angstrom": {"Hf50–O92": 2.7, "O135–Si169": 1.62}, "broken_bonds_angstrom": {"Hf45–O225": 2.94, "Hf50–O135": 2.98}, "largest_move_of_a_host_atom_angstrom": {"within 5 Å": 1.04, "beyond": 0.33}, "localised_orbitals": [{"eV": 5.7, "spin": "both", "filling": 0.0, "share_on_the_near_atoms": 0.44, "largest_shares": {"Hf44": 0.19, "Hf46": 0.06, "O103": 0.04, "Hf39": 0.04}}], "included_correction_for_periodic_images_eV": 0.14}], "passivated_in_HSE06": [{"charge": "+2", "net_spin_moment_mu_B": 0, "atoms": [{"atom": "La262", "bonds_angstrom": {"O121": 2.234, "O225": 2.251, "O103": 2.367, "O117": 2.398, "O243": 2.399, "O254": 2.961}, "iao_charge": 1.19}, {"atom": "La263", "bonds_angstrom": {"O97": 2.235, "O250": 2.272, "O126": 2.385, "O103": 2.405, "O242": 2.475, "O119": 2.526, "O145": 2.844}, "iao_charge": 1.05}, {"atom": "Si169", "bonds_angstrom": {"O135": 1.602, "O254": 1.616, "O214": 1.623, "O242": 1.651}, "bond_angles_degrees": [102.3, 103.3, 104.3, 106.3, 109.5, 128.1], "iao_charge": 1.76, "iao_charge_in_the_clean_stack": 1.78}, {"atom": "Hf50", "bonds_angstrom": {"O127": 1.919, "O119": 1.979, "O196": 2.017, "O105": 2.096, "O214": 2.219, "O92": 2.56}, "iao_charge": 1.58, "iao_charge_in_the_clean_stack": 1.58}, {"atom": "O135", "bonds_angstrom": {"Si169": 1.602, "Si159": 1.668}, "bond_angles_degrees": [120.4], "iao_charge": -0.89, "iao_charge_in_the_clean_stack": -0.88}, {"atom": "O242", "bonds_angstrom": {"Si169": 1.651, "Si154": 1.686, "La263": 2.475}, "bond_angles_degrees": [103.4, 124.5, 131.7], "iao_charge": -0.87, "iao_charge_in_the_clean_stack": -0.87}], "new_bonds_angstrom": {"Hf49–O250": 2.31, "Hf50–O92": 2.56, "O97–La263": 2.24, "O98–O243": 1.45, "O103–La262": 2.37, "O103–La263": 2.4, "O117–La262": 2.4, "O119–La263": 2.53, "O121–La262": 2.23, "O126–La263": 2.38, "O135–Si169": 1.6, "O145–La263": 2.84, "O225–La262": 2.25, "O242–La263": 2.48, "O243–La262": 2.4, "O250–La263": 2.27, "O254–La262": 2.96}, "broken_bonds_angstrom": {"Hf50–O135": 3.33, "Hf50–O242": 3.1}, "largest_move_of_a_host_atom_angstrom": {"within 5 Å": 1.22, "beyond": 0.49}, "localised_orbitals": [{"eV": 5.23, "spin": "both", "filling": 0.0, "share_on_the_near_atoms": 0.72, "largest_shares": {"La263": 0.23, "La262": 0.15, "Hf48": 0.08, "O243": 0.06}}, {"eV": 5.4, "spin": "both", "filling": 0.0, "share_on_the_near_atoms": 0.58, "largest_shares": {"O243": 0.21, "O98": 0.18, "Hf31": 0.07, "La262": 0.06}}], "included_correction_for_periodic_images_eV": 0.28}, {"charge": "+1", "net_spin_moment_mu_B": 1, "atoms": [{"atom": "La262", "bonds_angstrom": {"O121": 2.243, "O225": 2.285, "O117": 2.344, "O243": 2.361, "O103": 2.447, "O254": 2.991}, "iao_charge": 1.19}, {"atom": "La263", "bonds_angstrom": {"O97": 2.244, "O250": 2.278, "O126": 2.368, "O103": 2.397, "O242": 2.479, "O119": 2.531, "O145": 2.853}, "iao_charge": 1.06}, {"atom": "Si169", "bonds_angstrom": {"O135": 1.603, "O254": 1.618, "O214": 1.619, "O242": 1.649}, "bond_angles_degrees": [102.9, 102.9, 104.7, 107.2, 109.9, 126.6], "iao_charge": 1.75, "iao_charge_in_the_clean_stack": 1.78}, {"atom": "O243", "bonds_angstrom": {"Hf42": 2.045, "La262": 2.361}, "bond_angles_degrees": [131.5], "iao_charge": -0.43, "iao_charge_in_the_clean_stack": -0.71}, {"atom": "Hf50", "bonds_angstrom": {"O127": 1.917, "O119": 1.978, "O196": 2.015, "O105": 2.096, "O214": 2.218, "O92": 2.57}, "iao_charge": 1.57, "iao_charge_in_the_clean_stack": 1.58}, {"atom": "O135", "bonds_angstrom": {"Si169": 1.603, "Si159": 1.668}, "bond_angles_degrees": [119.8], "iao_charge": -0.89, "iao_charge_in_the_clean_stack": -0.88}, {"atom": "O242", "bonds_angstrom": {"Si169": 1.649, "Si154": 1.682, "La263": 2.479}, "bond_angles_degrees": [103.2, 125.2, 131.5], "iao_charge": -0.87, "iao_charge_in_the_clean_stack": -0.87}], "new_bonds_angstrom": {"Hf49–O250": 2.29, "Hf50–O92": 2.57, "O97–La263": 2.24, "O103–La262": 2.45, "O103–La263": 2.4, "O117–La262": 2.34, "O119–La263": 2.53, "O121–La262": 2.24, "O126–La263": 2.37, "O135–Si169": 1.6, "O145–La263": 2.85, "O225–La262": 2.29, "O242–La263": 2.48, "O243–La262": 2.36, "O250–La263": 2.28, "O254–La262": 2.99}, "broken_bonds_angstrom": {"Hf50–O135": 3.36, "Hf50–O242": 3.12}, "largest_move_of_a_host_atom_angstrom": {"within 5 Å": 1.26, "beyond": 0.5}, "hirshfeld_spins": {"O243": 0.77, "O98": 0.16}, "hyperfine_couplings_MHz": [{"atom": "O243", "isotope": "O-17", "isotropic": -38.6, "principal_values": [-286.3, 84.0, 86.6]}, {"atom": "O98", "isotope": "O-17", "isotropic": -40.4, "principal_values": [-98.6, -11.6, -10.9]}, {"atom": "Hf42", "isotope": "Hf-177", "isotropic": -23.7, "principal_values": [-24.8, -23.5, -22.9]}, {"atom": "La262", "isotope": "La-139", "isotropic": -14.6, "principal_values": [-17.9, -16.7, -9.0]}], "localised_orbitals": [{"eV": 2.37, "spin": "down", "filling": 0.0, "share_on_the_near_atoms": 0.9, "largest_shares": {"O243": 0.7, "O98": 0.15}}, {"eV": 5.54, "spin": "up", "filling": 0.0, "share_on_the_near_atoms": 0.72, "largest_shares": {"La263": 0.26, "La262": 0.15, "Hf48": 0.1, "O103": 0.05}}, {"eV": 5.55, "spin": "down", "filling": 0.0, "share_on_the_near_atoms": 0.71, "largest_shares": {"La263": 0.26, "La262": 0.15, "Hf48": 0.1, "O103": 0.05}}], "included_correction_for_periodic_images_eV": 0.1}, {"charge": "0", "net_spin_moment_mu_B": 0, "atoms": [{"atom": "La262", "bonds_angstrom": {"O243": 2.14, "O121": 2.265, "O225": 2.309, "O117": 2.391, "O103": 2.687, "O254": 3.014}, "iao_charge": 1.13}, {"atom": "La263", "bonds_angstrom": {"O97": 2.271, "O250": 2.284, "O126": 2.356, "O103": 2.362, "O242": 2.477, "O119": 2.52, "O145": 2.889}, "iao_charge": 1.07}, {"atom": "Si169", "bonds_angstrom": {"O135": 1.604, "O214": 1.614, "O254": 1.622, "O242": 1.645}, "bond_angles_degrees": [102.7, 103.4, 105.1, 108.3, 110.4, 124.6], "iao_charge": 1.75, "iao_charge_in_the_clean_stack": 1.78}, {"atom": "Hf50", "bonds_angstrom": {"O127": 1.917, "O119": 1.981, "O196": 2.006, "O105": 2.1, "O214": 2.209, "O92": 2.547}, "iao_charge": 1.56, "iao_charge_in_the_clean_stack": 1.58}, {"atom": "O135", "bonds_angstrom": {"Si169": 1.604, "Si159": 1.667}, "bond_angles_degrees": [118.8], "iao_charge": -0.9, "iao_charge_in_the_clean_stack": -0.88}, {"atom": "O242", "bonds_angstrom": {"Si169": 1.645, "Si154": 1.677, "La263": 2.477}, "bond_angles_degrees": [103.9, 126.0, 130.1], "iao_charge": -0.88, "iao_charge_in_the_clean_stack": -0.87}], "new_bonds_angstrom": {"Hf45–O126": 2.76, "Hf49–O250": 2.28, "Hf50–O92": 2.55, "O97–La263": 2.27, "O103–La262": 2.69, "O103–La263": 2.36, "O117–La262": 2.39, "O119–La263": 2.52, "O121–La262": 2.26, "O126–La263": 2.36, "O135–Si169": 1.6, "O145–La263": 2.89, "O225–La262": 2.31, "O242–La263": 2.48, "O243–La262": 2.14, "O250–La263": 2.28, "O254–La262": 3.01}, "broken_bonds_angstrom": {"Hf50–O135": 3.41, "Hf50–O242": 3.15}, "largest_move_of_a_host_atom_angstrom": {"within 5 Å": 1.32, "beyond": 0.54}, "localised_orbitals": [{"eV": 6.0, "spin": "both", "filling": 0.0, "share_on_the_near_atoms": 0.56, "largest_shares": {"La263": 0.21, "Hf48": 0.14, "La262": 0.08, "O97": 0.04}}], "included_correction_for_periodic_images_eV": -0.02, "near_atoms_angstrom": {"La262": [-1.69, -0.55, 0.02], "O103": [0.07, 0.08, -1.91], "La263": [1.95, 0.37, -0.5], "O242": [1.28, 1.79, 1.41], "O126": [1.53, -1.91, -0.94], "O225": [-0.72, -2.38, 1.04], "O254": [-0.96, 1.1, 2.43], "O214": [-0.86, 2.74, 0.38], "O117": [-1.22, -2.11, -1.73], "Si169": [-0.2, 2.39, 1.81], "O119": [1.12, 2.38, -1.77], "O121": [-2.81, 1.08, -1.08], "O250": [2.9, -0.94, 1.11], "Hf40": [0.57, -1.69, -2.88], "O243": [-3.44, -1.73, 0.39], "O97": [3.11, 0.82, -2.4], "Si154": [2.69, 1.97, 2.29], "Hf50": [0.58, 3.98, -0.74], "O92": [-1.36, 3.19, -2.2], "Si177": [-1.53, -3.45, 1.95], "O145": [3.82, 1.77, 1.2], "O135": [0.11, 3.74, 2.63], "O98": [-3.82, -1.35, -2.31], "O196": [1.78, 4.43, 0.8], "O128": [4.03, 3.04, -1.06], "Si159": [1.6, 4.48, 2.43], "O105": [2.2, 4.64, -1.91], "O127": [-0.62, 5.43, -1.13]}}, {"charge": "−1", "net_spin_moment_mu_B": 1, "atoms": [{"atom": "La262", "bonds_angstrom": {"O243": 2.151, "O121": 2.273, "O225": 2.331, "O117": 2.427, "O254": 2.678, "O103": 2.688}, "iao_charge": 1.12}, {"atom": "La263", "bonds_angstrom": {"O250": 2.27, "O97": 2.285, "O103": 2.342, "O126": 2.409, "O242": 2.476, "O119": 2.53, "O145": 2.9}, "iao_charge": 1.07}, {"atom": "Si169", "bonds_angstrom": {"O214": 1.665, "O242": 1.733, "O254": 1.78, "O135": 1.839}, "bond_angles_degrees": [87.8, 89.9, 90.5, 95.5, 99.4, 170.6], "iao_charge": 1.27, "iao_charge_in_the_clean_stack": 1.78}], "new_bonds_angstrom": {"Hf45–O126": 2.71, "Hf49–O250": 2.29, "O97–La263": 2.29, "O103–La262": 2.69, "O103–La263": 2.34, "O117–La262": 2.43, "O119–La263": 2.53, "O121–La262": 2.27, "O126–La263": 2.41, "O135–Si169": 1.84, "O145–La263": 2.9, "O225–La262": 2.33, "O242–La263": 2.48, "O243–La262": 2.15, "O250–La263": 2.27, "O254–La262": 2.68}, "largest_move_of_a_host_atom_angstrom": {"within 5 Å": 1.08, "beyond": 0.4}, "hirshfeld_spins": {"Si169": 0.56, "O254": 0.11, "O135": 0.1}, "hyperfine_couplings_MHz": [{"atom": "Si169", "isotope": "Si-29", "isotropic": -1429.8, "principal_values": [-1534.8, -1380.1, -1374.4]}, {"atom": "O135", "isotope": "O-17", "isotropic": -115.7, "principal_values": [-143.9, -102.1, -101.0]}, {"atom": "O254", "isotope": "O-17", "isotropic": -96.0, "principal_values": [-131.9, -78.8, -77.4]}, {"atom": "O214", "isotope": "O-17", "isotropic": -19.7, "principal_values": [-31.3, -14.0, -13.7]}], "localised_orbitals": [{"eV": 2.94, "spin": "up", "filling": 1.0, "share_on_the_near_atoms": 0.74, "largest_shares": {"O254": 0.13, "O135": 0.12}}, {"eV": 6.01, "spin": "down", "filling": 0.0, "share_on_the_near_atoms": 0.67, "largest_shares": {"Si169": 0.44, "O254": 0.11, "O135": 0.09}}, {"eV": 6.3, "spin": "up", "filling": 0.0, "share_on_the_near_atoms": 0.41, "largest_shares": {"La263": 0.16, "Hf48": 0.13, "La262": 0.06, "O97": 0.04}}, {"eV": 6.32, "spin": "down", "filling": 0.0, "share_on_the_near_atoms": 0.41, "largest_shares": {"La263": 0.15, "Hf48": 0.13, "La262": 0.05, "O97": 0.03}}], "included_correction_for_periodic_images_eV": -0.05}, {"charge": "−2", "net_spin_moment_mu_B": 0, "atoms": [{"atom": "La262", "bonds_angstrom": {"O243": 2.162, "O121": 2.283, "O225": 2.337, "O117": 2.429, "O254": 2.526, "O103": 2.684}, "iao_charge": 1.1}, {"atom": "La263", "bonds_angstrom": {"O250": 2.269, "O97": 2.317, "O103": 2.345, "O126": 2.423, "O242": 2.452, "O119": 2.506, "O145": 2.89}, "iao_charge": 1.07}, {"atom": "Si169", "bonds_angstrom": {"O214": 1.735, "O242": 1.866, "O254": 1.915}, "bond_angles_degrees": [84.8, 85.5, 98.0], "iao_charge": 0.8, "iao_charge_in_the_clean_stack": 1.78}], "new_bonds_angstrom": {"Hf45–O126": 2.76, "Hf49–O250": 2.27, "O97–La263": 2.32, "O103–La262": 2.68, "O103–La263": 2.35, "O117–La262": 2.43, "O119–La263": 2.51, "O121–La262": 2.28, "O126–La263": 2.42, "O145–La263": 2.89, "O225–La262": 2.34, "O242–La263": 2.45, "O243–La262": 2.16, "O250–La263": 2.27, "O254–La262": 2.53}, "largest_move_of_a_host_atom_angstrom": {"within 5 Å": 1.15, "beyond": 0.42}, "localised_orbitals": [{"eV": 3.46, "spin": "both", "filling": 1.0, "share_on_the_near_atoms": 0.77, "largest_shares": {"Si169": 0.54, "O254": 0.11, "O135": 0.09}}], "included_correction_for_periodic_images_eV": 0.07}], "higher_forms_with_the_passivant": {"charge 0": {"r²SCAN": [{"eV_higher": 0.41, "net_spin_moment_mu_B": 0, "new_bonds_angstrom": {"Hf45–O126": 2.65, "Hf49–O250": 2.42, "Hf50–O92": 2.65, "O97–La263": 2.36, "O103–La263": 2.26, "O119–La263": 2.49, "O121–La262": 2.34, "O126–La263": 2.35, "O135–Si169": 1.61, "O197–La262": 2.85, "O225–La262": 2.42, "O241–La262": 3.0, "O242–La263": 2.48, "O243–La262": 2.09, "O250–La263": 2.28, "O254–La262": 2.84}, "broken_bonds_angstrom": {"Hf49–O205": 2.89, "Hf50–O135": 3.34, "Hf50–O242": 3.07}}]}, "charge −1": {"r²SCAN": [{"eV_higher": 0.37, "net_spin_moment_mu_B": 1, "new_bonds_angstrom": {"Hf47–O243": 2.39, "Hf48–O250": 2.24, "O97–La263": 2.37, "O98–La262": 2.96, "O103–La262": 2.92, "O103–La263": 2.32, "O117–La262": 2.44, "O119–La263": 2.5, "O121–La262": 2.24, "O126–La263": 2.37, "O135–Si169": 1.85, "O225–La262": 2.31, "O242–La263": 2.46, "O243–La262": 2.26, "O250–La263": 2.33, "O254–La262": 2.92}}, {"eV_higher": 0.57, "net_spin_moment_mu_B": 1, "new_bonds_angstrom": {"Hf49–O250": 2.27, "Hf50–O92": 2.62, "O97–La263": 2.34, "O103–La262": 2.63, "O103–La263": 2.52, "O117–La262": 2.41, "O119–La263": 2.58, "O121–La262": 2.27, "O126–La263": 2.45, "O135–Si169": 1.61, "O145–La263": 2.84, "O225–La262": 2.32, "O242–La263": 2.5, "O243–La262": 2.2, "O250–La263": 2.29, "O254–La262": 2.97}, "broken_bonds_angstrom": {"Hf50–O135": 3.34, "Hf50–O242": 3.17}}, {"eV_higher": 1.45, "net_spin_moment_mu_B": 1, "new_bonds_angstrom": {"Hf45–O126": 2.67, "Hf49–O250": 2.33, "O97–La263": 2.27, "O98–La262": 2.92, "O103–La262": 2.68, "O103–La263": 2.35, "O117–La262": 2.28, "O119–La263": 2.55, "O121–La262": 2.27, "O126–La263": 2.42, "O145–La263": 3.01, "Si169–La262": 3.15, "O225–La262": 2.36, "O242–La263": 2.52, "O243–La262": 2.17, "O250–La263": 2.26}}]}, "charge −2": {"HSE06": [{"eV_higher": 0.07, "net_spin_moment_mu_B": 0, "new_bonds_angstrom": {"Hf45–O126": 2.74, "Hf49–O250": 2.3, "O97–La263": 2.31, "O98–La262": 2.82, "O103–La262": 2.68, "O103–La263": 2.35, "O117–La262": 2.27, "O119–La263": 2.53, "O121–La262": 2.28, "O126–La263": 2.41, "O145–La263": 3.05, "Si169–La262": 3.02, "O225–La262": 2.35, "O242–La263": 2.49, "O243–La262": 2.19, "O250–La263": 2.25}}], "r²SCAN": [{"eV_higher": 0.13, "net_spin_moment_mu_B": 0, "new_bonds_angstrom": {"Hf45–O126": 2.71, "Hf49–O250": 2.31, "O97–La263": 2.31, "O98–La262": 2.85, "O103–La262": 2.67, "O103–La263": 2.37, "O117–La262": 2.27, "O119–La263": 2.54, "O121–La262": 2.28, "O126–La263": 2.42, "O145–La263": 3.06, "Si169–La262": 3.02, "O225–La262": 2.36, "O242–La263": 2.5, "O243–La262": 2.21, "O250–La263": 2.26}}, {"eV_higher": 1.54, "net_spin_moment_mu_B": 0, "new_bonds_angstrom": {"Hf41–O147": 2.58, "Hf48–La263": 3.31, "Hf49–O250": 2.29, "Hf50–O92": 2.24, "O97–La263": 2.32, "O103–La262": 2.68, "O103–La263": 2.46, "O117–La262": 2.53, "O119–La263": 2.46, "O121–La262": 2.29, "O126–La263": 2.37, "O128–La263": 3.11, "O135–Si169": 1.61, "O145–La263": 3.12, "O225–La262": 2.32, "O242–La263": 2.47, "O243–La262": 2.17, "O250–La263": 2.32, "O254–La262": 2.96}, "broken_bonds_angstrom": {"Hf41–O92": 3.05, "Hf41–O214": 2.94, "Hf48–O241": 3.31, "Hf49–O205": 3.32, "Hf50–O135": 3.43, "Hf50–O242": 3.29}}]}}, "charges_tried_and_not_held_with_the_passivant": {"r²SCAN": {"+4": "a hole lay in the stack's own filled states, wholly or in part", "+3": "a hole lay in the stack's own filled states, wholly or in part", "−3": "an electron lay in the stack's own empty states, wholly or in part", "−4": "an electron lay in the stack's own empty states, wholly or in part"}}, "run_times": ["r²SCAN relaxation in our DFT code, 2 runs (260 to 261 atoms): 95 to 1,234 s each on 16 vCPUs (AMD EPYC, AMD EPYC 9755).", "search of the defect's forms with the learned potential PET-MAD, 4 runs (260 atoms): 208 to 404 s each on 16 vCPUs (AMD EPYC, Intel Xeon).", "r²SCAN single point with a search for lower states in our DFT code (261 atoms): 261 s on 16 vCPUs (AMD EPYC).", "r²SCAN rough single points on the proposed forms in our DFT code, 7 runs (260 atoms): 63 to 397 s each on 16 vCPUs (AMD EPYC, AMD EPYC 9755, Intel Xeon, Intel Xeon 6975P-C).", "r²SCAN relaxation in our DFT code, 63 runs (260 to 261 atoms): 14 to 49 s each on one H100.", "relaxations with a learned potential, and not DFT, 18 runs (260 atoms): 4 to 17 s each on one shared H100.", "r²SCAN single point with a search for lower states in our DFT code, 10 runs (260 atoms): 18 to 27 s each on one H100.", "HSE06 relaxation in our DFT code (261 atoms): 481 s on 32 vCPUs (AMD EPYC).", "HSE06 single point with a search for lower states in our DFT code (261 atoms): 63 s on one H200.", "HSE06 relaxation in our DFT code, 12 runs (260 atoms): 23 to 68 s each on one H100.", "HSE06 single point with a search for lower states in our DFT code, 10 runs (260 atoms): 53 to 77 s each on one H100.", "HISS single point with a search for lower states in our DFT code, 10 runs (260 atoms): 67 to 99 s each on one H100.", "HISS single point with a search for lower states in our DFT code (261 atoms): 75 s on one H200.", "TASK single point with a search for lower states in our DFT code, 9 runs (260 atoms): 18 to 29 s each on one H100.", "TASK single point with a search for lower states in our DFT code, 2 runs (260 to 261 atoms): 414 to 717 s each on 16 vCPUs (AMD EPYC, AMD EPYC 9755)."]}